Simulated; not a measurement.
{"material": "amorphous Nb₂O₅", "defect": "interstitial Na", "method": "These results are calculated by density functional theory, in the hybrid HSE06 unless a key names another functional. The film is modelled by 6 periodic cells, with no surface, which were chosen from 8 for a low energy and a wide gap. First the learned potential PET-MAD-S 1.6 quenched them from the melt at about 60 K/ps, with springs to keep hot anions from pairing. r²SCAN then aged each by keeping whichever of over 100 local disturbances lowered it, and r²SCAN+rVV10 relaxed it to zero stress. Plain r²SCAN then relaxed its atoms once more. Each site is a random hollow of a cell. The film only relaxes about the defect, and isn't melted or annealed with it, so an impurity that was there during growth may be bonded otherwise. The search can move the defect by a bond or more, and to another place at each charge. Our plane-wave PAW DFT code relaxed each charge at fixed volume and spin, first in r²SCAN (500 eV) from distorted starts and from the neighbouring charges' structures, and then in HSE06 (450 eV) from the best of those, at Γ. Spin–orbit coupling and zero-point motion are left out. Charged cells have Kumagai and Oba's correction, and vertical levels that of Gake et al., both in our own code, with the film's dielectric constants from perturbation theory in r²SCAN, at Γ in one to three of its cells.", "known_error": "In our tests, mostly on vacancies, H and main-group guests in oxides and nitrides, a site's thermodynamic level in HSE06 moved by 0.05 eV in VASP at the same structures (root mean square), by 0.2 in a cell four times as large, and by 0.2 with 60% more starts, which moved a mean of six sites by 0.1. Most hardly moved, and a few by 1 eV or more. Those starts moved HSE06's vertical levels by 0.4 eV, and formation energies in both HSE06 and r²SCAN by 0.2, apart from two sites in Si₃N₄. Where we compared them, HSE06's gaps of such cells lay from about 1.5 eV under measured ones (SiO₂ and AlN) to about 1 over (Nb₂O₅), so whether a level near an edge is in a real film's gap isn't settled.", "check_against_measurements": "In HSE06, eleven vertical levels in amorphous oxides were 0.9 eV from measured absorption, photoemission and detrapping energies (root mean square), which misses our bar of 0.6, though an absorption also has the attraction that these leave out. The error in a change was 1.2 eV, against 2.1 for predicting none. HSE06's thermodynamic levels in two silicate glasses failed against redox potentials in melts: under 80% of pairs were in order, and changes were worse than predicting none. A melt compensates each charge and these cells don't, and the errors follow the defect's charge, by about 1 eV for each unit.", "warnings": ["Some of these results are doubtful; see the notes after them."], "definitions": "A level is the Fermi level at which two relaxed charges are equal in energy, whatever barrier lies between them. A vertical level keeps the atoms of its first charge, and has no attraction between electron and hole. Each method's edges are its own highest filled and lowest empty levels of the same cell with nothing added. They can be tail states, and they and the film's own traps can lie on the miscoordinated atoms that a fast quench leaves. U is the level at which a charge gains an electron less that at which it loses one. It is given only at sites where every carrier is on or beside the defect, and the spin on the Na changes in both steps with no bond between anions made or broken, so its mean needn't be the difference of the mean levels. A carrier counts as spread if under about half of it lies in a sphere of 15 atoms' volume. So small a cell can't hold a shallow, hydrogen-like state. A state with no unpaired electron is spin-restricted. Each method has its own state of each charge, which is the lowest that it found, except that one with a spread carrier has to be 0.7 eV lower to count, and one with a carrier trapped elsewhere 0.5 eV. Charges that weren't tried can be lower, as the film itself can trap further carriers. A bond is any contact within 0.45 Å of the covalent radii's sum that no third atom bridges at over 80°. Formation energies have the Fermi level at the method's own valence edge, and exchange atoms with bcc Na. They leave out what the glass itself gained, where undoing the defect shows a gain. If the Na held all the change, its formal valence would be the charge. An atom's spin or share is that in its Voronoi cell.", "charges_tried": ["+1", "0"], "site": "1 of 6", "place_angstrom": [10.35, 3.57, 9.64], "the_host_cells_atoms_by_number_of_bonds_in_r2scan": {"Nb": {"5": 5, "6": 20, "7": 5}, "O": {"2": 46, "3": 28, "4": 1}}, "structure_before_relaxing_made_from_the_r2scan_host": {"lattice_angstrom": [[11.512, -0.015, 0.574], [-0.01, 10.748, 0.64], [0.573, 0.649, 11.351]], "positions_angstrom": {"Nb1": [6.66, 9.51, 2.52], "Nb2": [5.42, 9.87, 7.7], "Nb3": [1.35, 2.4, 8.86], "Nb4": [9.35, 10.82, 0.12], "Nb5": [4.85, 7.41, 5.69], "Nb6": [8.28, 1.23, 5.79], "Nb7": [1.37, 9.52, 9.82], "Nb8": [2.93, 7.28, 12.13], "Nb9": [1.31, 6.14, 6.34], "Nb10": [6.07, 6.37, 10.17], "Nb11": [9.18, 4.32, 4.48], "Nb12": [0.21, 3.39, 5.44], "Nb13": [8.45, 7.42, 4.72], "Nb14": [11.64, 7.8, 3.93], "Nb15": [4.45, 2.54, 7.27], "Nb16": [4.84, 9.69, 11.32], "Nb17": [7.38, 2.85, 9.11], "Nb18": [4.88, 6.33, 2.7], "Nb19": [8.22, 8.67, 9.58], "Nb20": [0.41, 5.66, 10.1], "Nb21": [8.89, 1.68, 2.22], "Nb22": [4.58, 11.41, 5.07], "Nb23": [0.83, 11.32, 3.8], "Nb24": [3.16, 1.67, 0.41], "Nb25": [9.33, 5.88, 8.01], "Nb26": [3.36, 6.82, 8.75], "Nb27": [10.09, 7.29, 0.98], "Nb28": [10.92, 9.35, 7.28], "Nb29": [5.66, 3.29, 1.01], "Nb30": [5.6, 3.68, 4.57], "O31": [0.55, 2.57, 7.08], "O32": [9.12, 7.92, 11.44], "O33": [4.17, 7.73, 4.01], "O34": [11.04, 6.0, 12.29], "O35": [8.21, 5.82, 3.73], "O36": [5.47, 10.42, 3.51], "O37": [7.19, 9.56, 8.24], "O38": [9.99, 12.15, 1.37], "O39": [10.49, 0.82, -1.7], "O40": [3.96, 7.71, 1.37], "O41": [9.75, 2.8, 5.75], "O42": [4.13, 2.53, 5.24], "O43": [11.93, 7.79, 10.79], "O44": [4.77, 5.55, 8.98], "O45": [2.79, 2.76, 10.28], "O46": [1.93, 0.61, 9.08], "O47": [2.37, 6.08, 10.71], "O48": [7.7, 6.59, 9.14], "O49": [9.35, 10.58, 6.9], "O50": [2.84, 3.19, 7.82], "O51": [5.41, 2.15, 3.33], "O52": [1.75, 4.51, 5.46], "O53": [2.94, 11.13, 4.53], "O54": [3.98, 11.17, 11.95], "O55": [4.82, 10.13, 9.47], "O56": [0.87, 9.41, 3.04], "O57": [3.27, 6.6, 6.67], "O58": [9.48, 3.37, 2.92], "O59": [10.19, 8.12, 5.31], "O60": [9.85, 7.58, 2.89], "O61": [4.17, 11.39, 7.31], "O62": [8.54, 4.27, 8.42], "O63": [0.89, 2.18, 4.26], "O64": [4.3, 7.54, 10.4], "O65": [8.35, 1.92, 10.3], "O66": [7.4, 3.32, 4.95], "O67": [10.93, 4.8, 4.67], "O68": [11.14, 9.9, 11.85], "O69": [8.16, 10.55, 1.92], "O70": [0.44, 10.28, 5.51], "O71": [10.45, 5.92, 9.6], "O72": [6.74, 7.34, 5.71], "O73": [7.89, 1.93, 7.56], "O74": [4.99, 5.6, 4.65], "O75": [9.43, 8.01, 8.16], "O76": [6.58, 8.27, 10.51], "O77": [-0.81, 0.88, 2.57], "O78": [0.7, 6.99, 1.65], "O79": [1.66, 5.92, 8.36], "O80": [6.46, 0.56, 5.78], "O81": [6.72, 4.38, 10.44], "O82": [8.93, 10.21, 10.26], "O83": [5.55, 2.26, 8.82], "O84": [5.95, 6.1, 12.02], "O85": [4.77, 9.42, 5.85], "O86": [6.32, 7.53, 2.49], "O87": [0.52, 3.81, 9.87], "O88": [3.72, 3.36, 1.14], "O89": [3.06, 5.69, 2.24], "O90": [11.55, 9.89, 8.91], "O91": [4.96, 7.95, 7.81], "O92": [5.75, 4.5, 2.75], "O93": [1.84, 1.26, 1.68], "O94": [11.93, 7.75, 7.34], "O95": [2.58, 9.11, 11.28], "O96": [8.25, 1.01, 3.88], "O97": [8.87, 5.9, 6.17], "O98": [5.19, 1.59, 0.39], "O99": [5.5, 3.93, 6.63], "O100": [2.48, 8.59, 8.67], "O101": [11.13, 5.18, 7.26], "O102": [6.44, 10.24, 12.13], "O103": [7.82, 9.0, 4.05], "O104": [1.27, 6.96, 4.52], "O105": [7.43, 2.61, 1.48], "Na106": [10.35, 3.57, 9.64]}}, "gap_in_hse06_ev": 4.23, "gap_in_r2scan_ev": 3.12, "levels": [{"charges": "+1/0", "above_valence_edge_in_hse06_ev": 3.87, "below_conduction_edge_in_hse06_ev": 0.36, "above_valence_edge_in_r2scan_ev": 2.98, "notes_on_hse06": ["Here a carrier lies mainly on the film's atoms beyond the defect's first neighbours at charge 0, in a trap that the film has anyway or that the defect made."]}], "states_in_hse06": [{"charge": "+1", "unpaired_electrons": 0, "lowest_of_the_charges_tried_at_fermi_levels": "below 3.87 eV", "formation_energy_in_r2scan_ev": -4.59, "correction_included_in_hse06_ev": 0.17, "bonds_of_the_added_Na": "O at 2.38, O at 2.41, O at 2.50, O at 2.52, O at 2.67 Å", "unpaired_electrons_tried_in_either_method": [0], "starts": {"HSE06": 2, "r²SCAN": 7}, "largest_force_ev_per_angstrom": 0.04, "relaxed_positions_of_atoms_that_moved_over_0.15_angstrom": {"Nb7": [1.53, 9.48, 9.58], "O32": [9.18, 7.79, 11.49], "O34": [11.17, 6.02, 12.21], "O43": [11.96, 7.96, 10.8], "O45": [2.61, 2.63, 10.31], "O46": [1.95, 0.57, 8.89], "O48": [7.77, 6.56, 9.28], "O60": [9.93, 7.41, 2.93], "O68": [10.86, 9.93, 12.13], "O69": [8.01, 10.75, 1.93], "O72": [6.76, 7.48, 5.62], "O80": [6.53, 0.37, 5.74], "O88": [3.66, 3.45, 0.76], "O92": [5.48, 4.4, 2.72], "O95": [2.66, 9.13, 11.13], "O98": [5.12, 1.53, 0.67], "O100": [2.63, 8.59, 8.48], "O103": [7.95, 8.95, 3.83], "O105": [7.45, 2.8, 1.45], "Na106": [9.01, 5.27, 11.56]}}, {"charge": "0", "unpaired_electrons": 1, "carriers": "some trapped elsewhere in the film", "lowest_of_the_charges_tried_at_fermi_levels": "above 3.87 eV", "formation_energy_in_r2scan_ev": -1.61, "bonds_of_the_added_Na": "O at 2.41, O at 2.46, O at 2.49, O at 2.59, O at 2.63, O at 2.71, O at 2.77 Å", "atoms_with_most_spin": [{"atom": "Nb3", "spin": 0.45, "from_the_added_atom_angstrom": 4.2, "bonds": "O at 1.93, O at 1.94, O at 1.99, O at 1.99, O at 2.05, O at 2.07 Å"}, {"atom": "Nb20", "spin": 0.12, "from_the_added_atom_angstrom": 3.0, "bonds": "O at 1.84, O at 1.88, O at 1.90, O at 2.06, O at 2.09, O at 2.10 Å"}, {"atom": "Nb7", "spin": 0.11, "from_the_added_atom_angstrom": 6.4, "bonds": "O at 1.85, O at 1.88, O at 1.95, O at 2.01, O at 2.04, O at 2.29 Å"}], "unpaired_electrons_tried_in_either_method": [1], "starts": {"HSE06": 4, "r²SCAN": 15}, "largest_force_ev_per_angstrom": 0.028, "relaxed_positions_of_atoms_that_moved_over_0.15_angstrom": {"Na106": [9.45, 4.19, 11.11]}}], "notes_on_the_results": {"warnings": ["A later check found that this learned potential's quench tends to leave Nb₂O₅ too open. We haven't tested how that affects the defects."]}}